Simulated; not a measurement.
{"formula": "Ti5TaC5", "space_group": "C2/m", "property": "relaxed structure and formation energy", "method": {"name": "r²SCAN", "program": "dft", "known_error": "On alloys and other crystals with few anions or none in our tests, it missed measured formation enthalpies by 0.05 eV per atom and volumes by 1.5% on average. Its competing phases and elements may have used any of our builds. Put on one zero, their energies agreed within 0.13 meV per atom in nine of ten, but about one magnetic run in fifty ended in another state."}, "notes": ["A learned potential took the relaxation's first steps, and DFT finished it. No distortion of lower symmetry was looked for, except any that an order of spins or orbitals brings, so the crystal may be unstable against one.", "The values with spin–orbit coupling rest on a further run, with no atom moved. All the others leave it out.", "The hull is built from a list of measured and predicted phases of these elements, in the same method. Most of those were relaxed by a learned potential and then loosely by DFT, which in a few left the potential's cell as it was.", "In our tests the cohesive energies of 22 transition metals missed by 0.4 eV per atom on average, and a compound carries its elements' errors in proportion.", "The states at the Fermi level are averaged over about 0.1 eV.", "A label such as Ti1 counts that element's sites, in the structure's order.", "The formation energy is relative to ω-Ti (lower in r²SCAN than its usual form), bcc Ta and graphite.", "Our list of phases has no other structure of this formula, so none was compared."], "structure": {"cell": {"a": 9.733, "b": 4.349, "c": 6.159, "beta": 108.47}, "sites": [["Ti", "2a", 0, 0, 0], ["Ti", "4i", 0.3218, 0, 0.1693], ["Ti", "4i", 0.3289, 0, 0.6536], ["Ta", "2c", 0, 0, 0.5], ["C", "2d", 0, 0.5, 0.5], ["C", "4i", 0.1675, 0, 0.3305], ["C", "4i", 0.1679, 0, 0.8382]], "relaxed_in": "r²SCAN", "before_relaxation": {"source": "a calculated one from the Alexandria database", "space_group": "C2/m", "cell": {"a": 9.759, "b": 4.363, "c": 6.175, "beta": 108.51}, "sites": [["Ti", "2a", 0, 0, 0], ["Ti", "4i", 0.3219, 0, 0.1692], ["Ti", "4i", 0.3288, 0, 0.6541], ["Ta", "2c", 0, 0, 0.5], ["C", "2d", 0, 0.5, 0.5], ["C", "4i", 0.1675, 0, 0.3303], ["C", "4i", 0.1681, 0, 0.8384]]}}, "values": {"formation_energy_eV_per_atom": -0.935, "energy_above_hull_meV_per_atom": 26, "cohesive_energy_eV_per_atom": 7.25, "band_gap_eV": 0.0, "states_at_fermi_level_per_eV_per_atom": 0.34, "unenhanced_sommerfeld_coefficient_mJ_per_K2_per_mol_of_atoms": 0.79, "density_g_per_cm3": 6.45, "volume_Å3_per_atom": 11.24, "magnetic_order": "none", "formation_energy_with_spin_orbit_eV_per_atom": -0.934, "band_gap_with_spin_orbit_eV": 0.0, "states_at_fermi_level_with_spin_orbit_per_eV_per_atom": 0.34, "dimensions_of_bonding": 3, "is_polar": false, "nearest_neighbours_Å": {"Ti–C": 2.05, "Ta–C": 2.17}, "neighbours": {"Ti1": "4 C at 2.17 Å, 10 Ti (2 at 2.97, 4 at 3.13 and 4 at 3.16 Å) and 2 Ta at 3.08 Å", "Ti2": "5 C at 2.05 to 2.22 Å, 10 Ti at 2.96 to 3.22 Å and 2 Ta at 3.11 Å", "Ti3": "5 C at 2.11 to 2.21 Å, 9 Ti at 2.96 to 3.22 Å and 3 Ta (1 at 3.04 and 2 at 3.07 Å)", "Ta": "6 C (2 at 2.17 and 4 at 2.20 Å) and 12 Ti at 3.04 to 3.11 Å [TaC₆ octahedron]", "C1": "4 Ti (2 at 2.16 and 2 at 2.22 Å) and 2 Ta at 2.17 Å", "C2": "5 Ti at 2.05 to 2.18 Å and 1 Ta at 2.20 Å", "C3": "5 Ti at 2.11 to 2.21 Å and 1 Ta at 2.20 Å"}, "lowest_mixture_of_other_formulas": [{"formula": "Ti6C5", "space_group": "C2/m", "share_of_atoms": 0.667, "formation_energy_eV_per_atom": -0.984, "structure_is_from": "Alexandria"}, {"formula": "Ti3Ta3C5", "space_group": "Cm", "share_of_atoms": 0.333, "formation_energy_eV_per_atom": -0.912, "structure_is_from": "our own calculations"}], "energy_above_that_mixture_meV_per_atom": 26}, "notes_on_the_results": {"notes": ["Through its 4 C, Ti1 shares edges with 2 Ti and 2 Ta, and corners with 12 Ti (Ti–C–Ti 92 to 179°). Through its 5 C, Ti2 shares edges with 6 Ti and 2 Ta, and corners with 7 Ti (Ti–C–Ti 93 to 180°) and 2 Ta. Through its 5 C, Ti3 shares edges with 5 Ti and 3 Ta, and corners with 9 Ti (Ti–C–Ti 92 to 180°). Through its 6 C, Ta shares edges with 12 Ti, and corners with 4 Ti and 2 Ta (Ta–C–Ta 180°).", "The relaxed crystal is itself among the listed phases, one from Alexandria.", "No lower state came from starting with parallel or opposed spins."]}, "run_times": {"relaxation_and_ground_state": ["The learned potential PET-MAD, first guess at the structure, which DFT may not use (11 atoms): 10 s on 4 vCPUs (Intel Xeon).", "r²SCAN single point, 3 runs (11 atoms): from 6 s (288 k-points, light settings) to 11 s (72 k-points, spin-polarised) on 4 vCPUs, summing to 26 s.", "r²SCAN single point, 9 runs: from 6 s (11 atoms, 784 k-points) to 13 s (22 atoms, 144 k-points, spin-polarised, light settings) on 16 vCPUs (AMD EPYC), summing to 80 s.", "r²SCAN relaxation (11 atoms, 288 k-points, 5 steps): 11 s on 16 vCPUs (AMD EPYC).", "r²SCAN single point with band energies (11 atoms, 405 k-points, bands at 463 k-points): 12 s on 16 vCPUs (AMD EPYC).", "r²SCAN single point with density of states (11 atoms, 196 k-points, 1,568-point k-mesh for the density of states): 8 s on 16 vCPUs (AMD EPYC).", "r²SCAN+SOC single point with density of states (11 atoms, 196 k-points, 1,568-point k-mesh for the density of states): 36 s on 16 vCPUs (AMD EPYC).", "Together these used 42 vCPU-minutes."]}}